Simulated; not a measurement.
{"formula": "Co21Ge0.5W1.5B6", "space_group": "Fm-3m", "property": "random alloy", "of": {"alloy": "Co21(Ge1-xWx)2B6", "x": 0.75}, "method": {"name": "r²SCAN on a special quasirandom cell of 116 atoms, at 0 K and without the entropy of mixing", "program": "The DFT code, and icet 4.0 for the arrangement", "known_error": "We have no test on such alloys, and in our tests on eight alloys of two metals, the mixing energy missed the measured or fitted one by 17 meV per atom on average, and by 48 in Cu–Au."}, "notes": ["In our tests two codes' mixing energies differed by up to 1.3 meV per atom, which here would be 0.10 eV in the interaction parameter.", "In our tests on metals, r²SCAN made strong magnets' moments 14% too large on average, and gave moments to many that have no magnetic order, which can also shift a mixing energy.", "The cell holds only 2 Ge atoms, so it is a rough stand-in for a random alloy.", "The distances are means over each shared site's 4 nearest atoms.", "r²SCAN puts the magnetic metals Cr, Fe and Co too low in energy beside many of their compounds, so one that has been made can seem unstable, most of all where that element is among its competing phases. In our tests, the formation energies of CoSb, Co₂P, Zr₂Co, HfCo₂, FeGe, FeSi and Cr₃Si lay about 0.1 to 0.2 eV per atom above measured ones, but those of Pt's alloys with Cr or Fe (CrPt₃, FePt, FePt₃ and Fe₃Pt) lay about as far below."], "structure": {"cell": {"a": 10.402}, "sites": [["Co", "4a", 0, 0, 0], ["Co", "32f", 0.3817, 0.3817, 0.3817], ["Co", "48h", 0, 0.171, 0.171], [{"Ge": 0.25, "W": 0.75}, "8c", 0.25, 0.25, 0.25], ["B", "24e", 0.2758, 0, 0]], "relaxed_in": "r²SCAN", "starting_structure": "one between the relaxed Co21Ge2B6 and W2Co21B6, both begun in the structure of Co21Ge2B6, which is a calculated one from the Materials Project"}, "values": {"mixing_energy_meV_per_atom": -1.7, "interaction_parameter_eV_per_shared_site": -0.128, "formation_energy_eV_per_atom": -0.128, "net_spin_moment_μB_per_atom": 0.85, "mean_sizes_of_spin_moments_in_atomic_spheres_μB": {"Co": 1.28, "W": 0.13, "B": 0.07}, "density_g_per_cm3": 9.53, "volume_Å3_per_atom": 9.7, "volume_above_vegards_law_percent": 0.1, "mean_nearest_neighbour_distances_Å": {"Co–Ge": 2.34, "Co–W": 2.38}}, "ground_state": {"method": "r²SCAN", "program": "dft", "energy_above_hull_meV_per_atom": 22}, "notes_on_the_results": {"notes": ["Among measured and predicted phases the hull is of Co, CoB (Pnma), WCoB (Pnma) and CoGe (Pnma), and lies 24 meV per atom below the end members in this structure, from which the mixing energy is taken.", "The mixing energy takes the end members on the cell's own k-points, and would be −1.6 meV per atom with them on their usual meshes. In our tests on small cells of metals, the k-points left errors of up to 4 meV per atom in the mixing energy.", "The cell's spins were started in the ferromagnetic order that was found for W2Co21B6, but any on Ge as they lie in Co21Ge2B6. No other start was tried, so a lower state may exist, and a real alloy's spins may be disordered. The mixing energy is taken from each end member's own lowest state, which for Co21Ge2B6 is ferromagnetic.", "The structure is the supercell's average, in Co21Ge2B6's symmetry, and the atoms lie up to 0.03 Å from its sites. A learned potential took the relaxation's first steps, and DFT finished it.", "The formation energy is relative to ferromagnetic fcc Co (lower in r²SCAN than its usual form), diamond Ge, bcc W and α-rhombohedral B."]}, "run_times": {"this_property": ["r²SCAN single point, 5 runs (29 atoms): from 12 s (6×6×6 k-mesh, light settings) to 97 s (7×7×7 k-mesh, spin-polarised) on 4 vCPUs, summing to 4.6 min.", "r²SCAN single point, 2 runs (29 atoms, 6×6×6 k-mesh, spin-polarised, light settings): 11 to 15 s each on 16 vCPUs (AMD EPYC).", "r²SCAN single point (58 atoms, 108 k-points, spin-polarised, light settings): 4 s on one H100 GPU.", "r²SCAN relaxation (29 atoms, 5×5×5 k-mesh, spin-polarised, 5 steps): 20 s on 16 vCPUs (AMD EPYC).", "r²SCAN relaxation (58 atoms, 72 k-points, spin-polarised, 8 steps): 7 s on one H100 GPU.", "r²SCAN relaxation, 2 runs (29 atoms, 5×5×5 k-mesh, spin-polarised): 33 s (5 steps) and 83 s (6 steps) on 4 vCPUs.", "r²SCAN single point, 2 runs (29 atoms, 6×6×6 k-mesh, spin-polarised, light settings): 2.9 to 4.1 min each on 16 vCPUs.", "r²SCAN single point, 2 runs (29 atoms, 6×6×6 k-mesh, spin-polarised, light settings): 3.1 to 6.6 min each on 32 vCPUs (AMD EPYC).", "r²SCAN single point (58 atoms, 108 k-points, spin-polarised, light settings): 3.3 min on one H100 GPU.", "r²SCAN single point, with its SCF unconverged, 2 runs (spin-polarised, light settings): 5.1 min (58 atoms, 108 k-points) and 8.2 min (29 atoms, 6×6×6 k-mesh) on 16 vCPUs (AMD EPYC).", "r²SCAN single point with band energies (29 atoms, 7×7×7 k-mesh, bands at 47 k-points, spin-polarised): 1.8 min on 4 vCPUs (Intel Xeon 6975P-C).", "The learned potential PET-OMat, first guess at the structure, which DFT may not use (29 atoms): 12 s on 4 vCPUs (AMD EPYC).", "r²SCAN single point, 2 runs (29 atoms): 25 s (6×6×6 k-mesh, light settings) and 28 s (3×3×3 k-mesh, spin-polarised) on 4 vCPUs (Intel Xeon).", "r²SCAN single point, 14 runs (spin-polarised): from 8 s to 3.8 min (both of those: 29 atoms, 6×6×6 k-mesh, light settings) on 16 vCPUs, summing to 12 min.", "r²SCAN single point (116 atoms, 100 k-points, spin-polarised): 29 min on 32 vCPUs (Intel Xeon).", "r²SCAN relaxation, 4 runs (spin-polarised): from 26 s (29 atoms, 5×5×5 k-mesh, 7 steps) to 44 min (116 atoms, 45 k-points, 6 steps) on 16 vCPUs, summing to 46 min.", "r²SCAN single point with band energies (29 atoms, 7×7×7 k-mesh, bands at 47 k-points, spin-polarised): 31 s on 16 vCPUs (AMD EPYC).", "The learned potential PET-OMat, relaxations of the shaken end members, with the choice of their supercell (116 atoms): 33 s on 4 vCPUs (AMD EPYC).", "icet and the learned potential PET-OMat, search for a special quasirandom structure, and its relaxation to start DFT from (116 atoms): 24 s on 4 vCPUs (AMD EPYC).", "Together these used 42 vCPU-hours and 3.5 min of an H100.", "Its runs, timed or not, include those on its pure end members."]}}